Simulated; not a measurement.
{"material": "amorphous Nb₀.₆Ta₀.₄O₁.₈₂N₀.₄₅ on InAs", "family": "amorphous insulators on silicon, germanium and other cubic channels", "design": {"channel": "InAs", "host": "Nb", "guest": "Ta", "share": 0.4, "nitrogen": 0.2}, "what": "one cell of amorphous Nb₀.₆Ta₀.₄O₁.₈₂N₀.₄₅", "formula": "Nb18Ta12N14O54", "method": "Quenched from the melt with the learned potential PET-MAD, which also gave the vibrations, and relaxed with its cell in r²SCAN (our DFT code). The gap with vibrations is from one snapshot, so its difference from the gap at rest is noisy. A gap is at Γ. It passes over one filled level for every 20 anions, and up to as many empty ones that are spread over fewer than ten atoms. The optical permittivity is from r²SCAN in VASP.", "check_against_measurements": {"summary": "This method failed its check, against internal photoemission from one group on 12 channels and photoemission from seven groups on silicon. Between channels, a change in the insulator's conduction edge over the channel's valence edge was 0.68 eV off (root mean square), where 0.5 was allowed and predicting no change gives 0.70. A change of insulator was 0.69 eV off for electrons, against 0.64, and 0.87 for holes, against 0.92. Without silica, both were about twice as far off as predicting no change. Against internal photoemission, the conduction edges of insulators other than silica lay 0.5 eV too low on silicon, on average, and 0.5 eV too high on germanium. Barriers for holes were 0.7 eV too high on average, and Al₂O₃'s and HfO₂'s on silicon 0.9 to 2.3 eV too high. Nine of the alloy channels weren't compared, SiGe among them. The channel's gap, which the barrier for electrons subtracts, is unchecked, as are the density, the permittivity and the bonds.", "properties": {}}, "caveats": ["By our own rule, a cell is partly crystallised if its cations' strongest Bragg peak is over half a perfect crystal's. Glassy ones have 0.15 to 0.4 of it, and some lie between.", "The hybrid's gaps of these glasses can miss those of real films by about 2 eV either way. Silica's is 9.9 eV against a measured 8.9 (Afanas'ev and Stesmans, 2000)."], "quench_ps": 13.8, "partly_crystallised": false, "gap_ev": {"r2scan": 2.723, "hse06": 3.544, "dielectric_dependent_pbe0": 3.928, "dielectric_dependent_pbe0_with_vibrations": 3.802}, "cations": {"Nb": {"anions_around": 5.278, "median_bond_angstrom": 1.955}, "Ta": {"anions_around": 5.75, "median_bond_angstrom": 1.994}}, "largest_force_left_ev_angstrom": 0.037, "structure_from_learned_potential": {"lattice_angstrom": [[11.426, 0.0, 0.0], [0.0, 11.426, 0.0], [0.0, 0.0, 11.426]], "sites_fractional": [["Nb", 0.7462, 0.1209, 0.5283], ["Nb", 0.4153, 0.5647, 0.8336], ["Nb", 0.9618, 0.2814, 0.6599], ["Ta", 0.7385, 0.507, 0.1497], ["Ta", 0.2945, 0.3632, 0.4748], ["O", 0.9352, 0.563, 0.4099], ["N", 0.3251, 0.3053, 0.1163], ["Nb", 0.909, 0.2457, 0.1898], ["O", 0.4901, 0.9831, 0.3128], ["O", 0.0773, 0.6495, 0.6844], ["N", 0.2107, 0.8064, 0.8901], ["N", 0.2365, 0.5351, 0.8464], ["O", 0.7586, 0.9232, 0.2934], ["Nb", 0.9588, 0.7289, 0.0839], ["O", 0.4241, 0.7104, 0.7618], ["O", 0.3707, 0.9625, 0.7562], ["O", 0.2802, 0.263, 0.8473], ["O", 0.6783, 0.6242, 0.0261], ["O", 0.1969, 0.0921, 0.2208], ["N", 0.6744, 0.2915, 0.9457], ["O", 0.6448, 0.9603, 0.0968], ["O", 0.3329, 0.5467, 0.2193], ["Nb", 0.068, 0.989, 0.2468], ["N", 0.1619, 0.6696, 0.4179], ["Ta", 0.2392, 0.3833, 0.7447], ["O", 0.8, 0.8138, 0.0851], ["Ta", 0.231, 0.2544, 0.2401], ["Ta", 0.439, 0.0923, 0.4386], ["O", 0.0633, 0.2772, 0.1658], ["O", 0.3453, 0.7728, 0.5375], ["O", 0.0743, 0.3596, 0.7551], ["O", 0.8191, 0.272, 0.5384], ["N", 0.9852, 0.6846, 0.9319], ["O", 0.845, 0.268, 0.7744], ["N", 0.603, 0.5334, 0.7929], ["Ta", 0.5122, 0.0554, 0.701], ["Ta", 0.0586, 0.5878, 0.5278], ["O", 0.1865, 0.3823, 0.3456], ["O", 0.8243, 0.5003, 0.8563], ["O", 0.542, 0.6319, 0.5825], ["Ta", 0.3908, 0.2112, 0.9672], ["O", 0.5786, 0.8815, 0.7231], ["O", 0.8715, 0.6069, 0.1551], ["O", 0.0129, 0.1428, 0.6185], ["Nb", 0.9749, 0.9001, 0.5563], ["Nb", 0.2186, 0.8607, 0.4575], ["Ta", 0.8322, 0.438, 0.4439], ["Nb", 0.7167, 0.3695, 0.8139], ["O", 0.6766, 0.7985, 0.8994], ["N", 0.3999, 0.45, 0.7059], ["Nb", 0.6055, 0.8702, 0.323], ["O", 0.7353, 0.4951, 0.3109], ["O", 0.9686, 0.4297, 0.5622], ["O", 0.4445, 0.3814, 0.9455], ["O", 0.7712, 0.7333, 0.7283], ["O", 0.1951, 0.4854, 0.5605], ["Ta", 0.8272, 0.9735, 0.1491], ["Ta", 0.7448, 0.9092, 0.768], ["O", 0.293, 0.0039, 0.4421], ["N", 0.9896, 0.904, 0.1229], ["O", 0.7459, 0.0128, 0.8946], ["O", 0.4558, 0.1676, 0.5938], ["O", 0.2812, 0.817, 0.2834], ["O", 0.876, 0.3128, 0.3307], ["Nb", 0.4225, 0.4589, 0.0977], ["O", 0.5709, 0.4497, 0.154], ["Nb", 0.6425, 0.1347, 0.9802], ["O", 0.5176, 0.1679, 0.0813], ["O", 0.6177, 0.1283, 0.4291], ["N", 0.0634, 0.9085, 0.391], ["O", 0.4603, 0.8447, 0.9959], ["O", 0.7116, 0.4811, 0.5427], ["N", 0.3464, 0.2245, 0.3721], ["N", 0.9328, 0.0818, 0.2536], ["O", 0.9506, 0.7481, 0.534], ["O", 0.2506, 0.2769, 0.6045], ["O", 0.4265, 0.5959, 0.0028], ["Nb", 0.3337, 0.9124, 0.9054], ["Nb", 0.1281, 0.67, 0.8405], ["Nb", 0.4894, 0.7836, 0.6074], ["O", 0.4791, 0.9599, 0.5519], ["N", 0.6877, 0.0588, 0.6701], ["O", 0.8208, 0.373, 0.1108], ["O", 0.8499, 0.0044, 0.4881], ["O", 0.6177, 0.3278, 0.6851], ["N", 0.5121, 0.1292, 0.8593], ["O", 0.7974, 0.1336, 0.0901], ["Nb", 0.5477, 0.4657, 0.6117], ["Nb", 0.2254, 0.6672, 0.2662], ["O", 0.8974, 0.9253, 0.7066], ["Nb", 0.6119, 0.8041, 0.052], ["O", 0.5818, 0.7495, 0.2124], ["Ta", 0.7249, 0.6317, 0.849], ["O", 0.1364, 0.8864, 0.6016], ["O", 0.3044, 0.0599, 0.9792], ["O", 0.105, 0.6775, 0.1572], ["O", 0.6051, 0.8038, 0.4655], ["O", 0.4497, 0.4254, 0.4794]]}, "structure_after_r2scan": {"lattice_angstrom": [[11.527, 0.28, 0.013], [0.28, 10.909, -0.22], [0.013, -0.22, 11.773]], "sites_fractional": [["Nb", 0.7218, 0.1517, 0.55], ["Nb", 0.4135, 0.5545, 0.8373], ["Nb", 0.9734, 0.2818, 0.6414], ["Ta", 0.7232, 0.5167, 0.1613], ["Ta", 0.2866, 0.3766, 0.4729], ["O", 0.9185, 0.5883, 0.4225], ["N", 0.3228, 0.3078, 0.113], ["Nb", 0.917, 0.2516, 0.19], ["O", 0.5048, 0.9736, 0.324], ["O", 0.0671, 0.6571, 0.6895], ["N", 0.2109, 0.8081, 0.8888], ["N", 0.238, 0.5267, 0.8375], ["O", 0.7669, 0.9191, 0.301], ["Nb", 0.9601, 0.7114, 0.088], ["O", 0.4193, 0.7107, 0.7772], ["O", 0.3684, 0.9566, 0.7456], ["O", 0.2847, 0.2474, 0.841], ["O", 0.6803, 0.6197, 0.0146], ["O", 0.1986, 0.0912, 0.2187], ["N", 0.6907, 0.2895, 0.9345], ["O", 0.6544, 0.9659, 0.1042], ["O", 0.3374, 0.5592, 0.2225], ["Nb", 0.0815, 0.9812, 0.2575], ["N", 0.1543, 0.6853, 0.4233], ["Ta", 0.2448, 0.3682, 0.7413], ["O", 0.8124, 0.8163, 0.0742], ["Ta", 0.2324, 0.2597, 0.2358], ["Ta", 0.4347, 0.0934, 0.4421], ["O", 0.0673, 0.2859, 0.1616], ["O", 0.3415, 0.773, 0.5462], ["O", 0.0773, 0.355, 0.7437], ["O", 0.8324, 0.279, 0.5249], ["N", 0.995, 0.6675, 0.9367], ["O", 0.8551, 0.2508, 0.744], ["N", 0.604, 0.5176, 0.7887], ["Ta", 0.5034, 0.0566, 0.7058], ["Ta", 0.0462, 0.6109, 0.5302], ["O", 0.1876, 0.3981, 0.3404], ["O", 0.8264, 0.4869, 0.8391], ["O", 0.5308, 0.6226, 0.5908], ["Ta", 0.394, 0.201, 0.965], ["O", 0.573, 0.8744, 0.7304], ["O", 0.8607, 0.6068, 0.1599], ["O", 0.0249, 0.1297, 0.5963], ["Nb", 0.9712, 0.9425, 0.5639], ["Nb", 0.2077, 0.8663, 0.4759], ["Ta", 0.8297, 0.4502, 0.4451], ["Nb", 0.7234, 0.3549, 0.8001], ["O", 0.6847, 0.8011, 0.8993], ["N", 0.4037, 0.4305, 0.7058], ["Nb", 0.6208, 0.852, 0.3293], ["O", 0.7266, 0.5027, 0.3181], ["O", 0.9737, 0.4392, 0.5553], ["O", 0.4401, 0.3792, 0.9439], ["O", 0.7685, 0.7234, 0.7248], ["O", 0.1954, 0.5052, 0.5519], ["Ta", 0.8354, 0.9704, 0.1638], ["Ta", 0.7421, 0.9085, 0.7655], ["O", 0.2996, 0.9988, 0.4443], ["N", 0.9976, 0.88, 0.1498], ["O", 0.7472, 0.0169, 0.8931], ["O", 0.4412, 0.1676, 0.5985], ["O", 0.2348, 0.8328, 0.2686], ["O", 0.893, 0.3322, 0.3268], ["Nb", 0.4154, 0.4628, 0.0957], ["O", 0.5636, 0.4562, 0.1498], ["Nb", 0.6541, 0.1359, 0.9871], ["O", 0.5213, 0.1759, 0.0762], ["O", 0.6076, 0.1488, 0.4421], ["N", 0.0594, 0.939, 0.4101], ["O", 0.4723, 0.8372, 0.9963], ["O", 0.706, 0.4809, 0.5454], ["N", 0.3444, 0.2242, 0.3664], ["N", 0.943, 0.0877, 0.253], ["O", 0.9584, 0.7756, 0.5407], ["O", 0.2382, 0.279, 0.5888], ["O", 0.405, 0.5997, 0.0], ["Nb", 0.3459, 0.8911, 0.8901], ["Nb", 0.1253, 0.6693, 0.8381], ["Nb", 0.4852, 0.788, 0.6091], ["O", 0.4887, 0.9536, 0.5506], ["N", 0.6749, 0.0505, 0.6733], ["O", 0.8037, 0.3729, 0.1212], ["O", 0.8334, 0.0284, 0.5033], ["O", 0.6348, 0.3002, 0.6619], ["N", 0.5191, 0.125, 0.8631], ["O", 0.8055, 0.1303, 0.0937], ["Nb", 0.5444, 0.4529, 0.6077], ["Nb", 0.2099, 0.668, 0.2696], ["O", 0.8913, 0.9355, 0.7112], ["Nb", 0.6229, 0.8055, 0.0496], ["O", 0.6117, 0.734, 0.2055], ["Ta", 0.7217, 0.6245, 0.8427], ["O", 0.1378, 0.9054, 0.6129], ["O", 0.3172, 0.0461, 0.9712], ["O", 0.095, 0.6364, 0.1664], ["O", 0.6045, 0.7803, 0.4627], ["O", 0.4468, 0.4206, 0.4812]]}, "run_times": ["r²SCAN and HSE06 on the channel's crystal in our DFT code (8 atoms): 52 s on 16 vCPUs (AMD EPYC).", "melt, quench and vibrations of the glass with PET-MAD, 6 runs (98 atoms): 921 to 2,043 s each on 4 vCPUs (AMD EPYC, Intel Xeon).", "r²SCAN relaxation of the glass in our DFT code, 6 runs (98 atoms): 343 to 698 s each on 16 vCPUs (AMD EPYC, Intel Xeon).", "levels of the glass in our DFT code, once with HSE06 and twice with dielectric-dependent PBE0, 6 runs (98 atoms): 243 to 594 s each on 16 vCPUs (AMD EPYC, Intel Xeon).", "melt and quench of the insulator on the channel with PET-MAD, 10 runs (246 atoms): 672 to 1,440 s each on 16 vCPUs (AMD EPYC, Intel Xeon).", "r²SCAN relaxation of the stack in our DFT code, 10 runs (246 atoms): 361 to 1,304 s each on 16 vCPUs (AMD EPYC, Intel Xeon)."]}